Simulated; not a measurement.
{"material": "TaGe₂ on BAs(110)", "family": "semiconductors under one contact", "design": {"semiconductor": "BAs", "face": "(110)", "contact": "TaGe2"}, "name": "TaGe₂ on BAs(110)", "semiconductor": "BAs", "semiconductor_face": "(110)", "contact": "TaGe2", "contact_structure": "CrSi₂ type", "contact_space_group": "P6_222", "spin": "none, so any magnetic order is left out", "terminating_element": null, "segregated_element": null, "method": "Periodic cells of alternating semiconductor and contact, each with two interfaces and its own orientation of the contact, which takes the strain. The learned potential PET-MAD chose each cell's endings and arrangement. Our DFT code then relaxed all but the semiconductor's middle in r²SCAN (PAW, 480 eV). A barrier joins r²SCAN's Fermi level to the bulk's HSE06 band edges through the electrostatic potential in that middle, with spin–orbit coupling in the valence edge. It and the interface energy are means of the cell's two interfaces. The interface energy is against the bulk semiconductor and the strained contact, whose strain energy is the learned potential's, at the chemical potentials given, which are in the middle of any range that is left free, and against the pure element for any added atoms. That with no reservoir has each cell at the potentials that favour it least, of those that the two crystals allow. A relaxation has settled once its forces are under 0.12 eV/Å and the next step promises under 0.03 eV, or once they are under 0.35 eV/Å and two steps have gained under 0.03 eV.", "check_against_measurements": {"summary": "The calculated electron barriers were compared with 84 published values, for cleanly laid metals and a few silicides on 16 semiconductors, and their difference between two semiconductors under one contact was 0.42 eV off (root mean square), or 0.38 eV without two partly finished cases. Diamond, SiC, GaN and ZnO were then set aside, as their barriers had been 0.6 to 1.2 eV off in separate checks of changing the contact, and on the other eleven it was 0.30 eV off, against 0.58 eV for predicting none, with barriers that were 0.16 eV too low on average, and nearly 0.4 eV on ZnS, ZnTe and CdTe. The difference between two contacts on one III–V crystal was worse than predicting none, and so was that between two nitrides or other such compounds on Si or Ge. On Ge, counting a later comparison, six of the seven contacts that were calculated under 0.35 eV measure 0.49 to 0.60. The ordered alloys, InAs, GaSb, AlSb, AlP, BP, BAs, BeTe, CdSe, the polar faces of CdS, compound contacts on any of these but Si and Ge, hole barriers, interface energies and the effect of changing the face are unchecked.", "properties": {"electron barrier": {"bar": "missed, with an error in a change of 0.42 eV, against a bar of 0.40 and 1.50 for predicting no change, once two partly finished cases are counted", "least_change_taken_as_resolved": "0.45 eV"}}, "failed": {"a barrier's change between two contacts on one III–V crystal": "an error in a change of 0.22 eV, against a bar of 0.40 and 0.17 for predicting no change", "a barrier's change between two nitrides or other such compounds on Si or Ge": "an error in a change of 0.36 eV, against a bar of 0.40 and 0.26 for predicting no change"}}, "notes": ["with one cell, the barrier is that of the arrangement found, and another search could give a different one", "arsenic's chemical potential is against its layers as r²SCAN relaxed them, which lie much further apart than in grey arsenic", "every interface is clean and at 0 K; the search lets the outer 3 to 4 Å of each crystal mix, which for a reactive metal can take up most or all of the contact, as that may be only 11 Å thick", "the search is short and can miss the lowest arrangement, and the barriers have no image lowering or band bending", "the k-mesh is shifted to leave out the zone's centre, so states at a band's very edge aren't sampled; a negative barrier means that the Fermi level lies in the band, and its size is rough", "VASP supplied the band edges' small steps from the k-mesh to the true extrema, and the spin–orbit shift"], "caution": "Some of these results are doubtful; see the notes after them.", "electron_barrier_eV": 1.59, "hole_barrier_eV": 0.17, "hse06_band_gap_eV": 1.76, "interface_energy_J_per_m2": 1.47, "interface_energy_with_no_reservoir_J_per_m2": 1.54, "values_are": "means over the cells", "cells_without_a_result": 0, "barrier_standard_error_eV": 0.14, "barrier_standard_error_is": "from the 0.14 eV by which such a contact's cells usually scatter", "chemical_potentials_against_the_elements_eV": {"B": -0.1, "As": -0.1, "Ta": -0.3, "Ge": -0.15}, "cells": [{"contact_face": "(10-10)", "contact_strains_percent": [0.4, -3.7], "area_angstrom2": 64.8, "formula": "As56B56Ge36Ta20", "electron_barrier_eV": 1.59, "hole_barrier_eV": 0.17, "interface_energy_J_per_m2": 1.47, "k_mesh": [4, 4, 1], "largest_force_eV_per_angstrom": 0.053, "relaxation_settled": true, "thickest_mixed_layer_angstrom": 0.0, "contact_atoms": 56, "contact_atoms_over_3.6_angstrom_from_the_semiconductors": 40, "structure_from_the_learned_potential": {"lattice_angstrom": [[6.769, 4.786, 0.0], [-6.769, 4.786, 0.0], [0.21, -0.008, 38.209]], "species": ["Ge", "Ge", "Ta", "Ta", "Ta", "Ta", "Ge", "Ge", "Ge", "Ge", "Ge", "Ge", "Ta", "Ta", "B", "B", "B", "B", "As", "As", "As", "As", "As", "As", "B", "B", "As", "As", "B", "B", "B", "B", "As", "As", "B", "B", "As", "As", "B", "As", "B", "As", "B", "As", "B", "As", "B", "As", "B", "As", "B", "As", "B", "As", "B", "As", "B", "As", "B", "As", "B", "As", "B", "As", "B", "As", "B", "As", "B", "As", "B", "As", "B", "As", "B", "As", "B", "As", "B", "As", "B", "As", "B", "As", "B", "As", "B", "As", "B", "As", "B", "As", "B", "As", "B", "B", "As", "As", "B", "B", "As", "As", "As", "As", "B", "B", "As", "As", "B", "B", "B", "B", "As", "As", "B", "B", "As", "As", "As", "As", "As", "As", "B", "B", "B", "B", "Ta", "Ta", "Ge", "Ge", "Ge", "Ge", "Ge", "Ge", "Ta", "Ta", "Ta", "Ta", "Ge", "Ge", "Ge", "Ge", "Ge", "Ge", "Ta", "Ta", "Ge", "Ge", "Ge", "Ge", "Ge", "Ge", "Ta", "Ta", "Ta", "Ta", "Ge", "Ge", "Ge", "Ge", "Ge", "Ge", "Ta", "Ta", "Ge", "Ge", "Ge", "Ge"], "cartesian_positions_angstrom": [[-2.646, 5.673, -14.679], [4.123, 5.673, -14.679], [1.822, 4.458, -14.028], [-4.947, 4.458, -14.028], [-0.349, 6.87, -13.98], [-0.349, 2.084, -13.98], [4.103, 3.273, -13.109], [-2.666, 3.273, -13.109], [-0.359, 4.495, -12.397], [-0.359, 9.281, -12.397], [1.685, 6.606, -12.274], [1.685, 1.82, -12.274], [-2.652, 5.702, -11.888], [4.117, 5.702, -11.888], [1.759, 7.248, -10.203], [1.758, 2.462, -10.203], [-1.75, 7.111, -10.167], [-1.749, 2.325, -10.167], [-3.328, 3.706, -10.143], [3.441, 3.706, -10.144], [-0.047, 3.524, -10.138], [-0.047, 8.31, -10.138], [1.708, 5.99, -8.522], [-5.062, 5.99, -8.522], [-0.005, 4.794, -8.489], [6.763, 4.794, -8.489], [5.071, 5.989, -8.454], [-1.698, 5.989, -8.454], [3.398, 4.796, -8.394], [-3.372, 4.796, -8.394], [1.692, 7.178, -6.792], [1.692, 2.391, -6.792], [0.008, 3.6, -6.78], [0.008, 8.386, -6.78], [-1.681, 2.4, -6.757], [-1.682, 7.187, -6.758], [3.385, 3.586, -6.749], [-3.384, 3.586, -6.749], [-3.387, 4.784, -5.068], [1.693, 5.985, -5.086], [0.006, -0.001, -5.078], [-1.689, 5.982, -5.076], [0.005, 4.786, -5.078], [-1.688, 1.196, -5.076], [3.383, 4.784, -5.068], [-5.076, 5.986, -5.087], [-1.692, 7.18, -3.384], [-3.384, 3.59, -3.384], [1.692, 2.393, -3.384], [0.0, 8.376, -3.384], [1.692, 7.18, -3.384], [0.0, 3.59, -3.384], [-1.692, 2.393, -3.384], [3.384, 3.59, -3.384], [-6.769, 4.786, -1.692], [-1.692, 5.983, -1.692], [3.384, 4.786, -1.692], [-5.077, 5.983, -1.692], [-3.384, 4.786, -1.692], [1.692, 5.983, -1.692], [0.0, 4.786, -1.692], [-1.692, 1.197, -1.692], [1.692, 2.393, 0.0], [0.0, 8.376, 0.0], [-1.692, 2.393, 0.0], [3.384, 3.59, 0.0], [-1.692, 7.18, 0.0], [-3.384, 3.59, 0.0], [1.692, 7.18, 0.0], [0.0, 3.59, 0.0], [3.384, 4.786, 1.692], [-5.077, 5.983, 1.692], [0.0, 4.786, 1.692], [-1.692, 1.197, 1.692], [-6.769, 4.786, 1.692], [-1.692, 5.983, 1.692], [-3.384, 4.786, 1.692], [1.692, 5.983, 1.692], [-1.692, 2.393, 3.384], [3.384, 3.59, 3.384], [1.692, 7.18, 3.384], [0.0, 3.59, 3.384], [1.692, 2.393, 3.384], [0.0, 8.376, 3.384], [-1.692, 7.18, 3.384], [-3.384, 3.59, 3.384], [-0.001, 4.784, 5.081], [-1.694, 1.195, 5.07], [-3.388, 4.784, 5.075], [1.69, 5.984, 5.08], [3.381, 4.783, 5.075], [-5.079, 5.983, 5.08], [-0.002, -0.003, 5.081], [-1.694, 5.981, 5.07], [-1.693, 2.388, 6.756], [-1.693, 7.174, 6.756], [3.379, 3.586, 6.766], [-3.389, 3.586, 6.766], [1.686, 7.178, 6.772], [1.685, 2.391, 6.772], [-0.002, 8.376, 6.78], [-0.002, 3.59, 6.78], [5.076, 5.976, 8.438], [-1.693, 5.976, 8.438], [-3.396, 4.791, 8.448], [3.374, 4.79, 8.448], [1.683, 1.2, 8.472], [1.684, 5.987, 8.473], [-0.001, 4.779, 8.486], [-0.001, -0.007, 8.486], [-1.709, 7.185, 10.082], [-1.708, 2.398, 10.082], [-3.381, 3.59, 10.143], [3.387, 3.59, 10.143], [1.695, 7.18, 10.182], [1.695, 2.392, 10.182], [-0.018, 8.376, 10.214], [-0.018, 3.59, 10.215], [-1.753, 1.307, 11.83], [-1.753, 6.093, 11.83], [-5.032, 5.905, 11.831], [1.737, 5.905, 11.831], [-3.328, 4.709, 11.857], [3.441, 4.709, 11.857], [-0.073, 0.061, 11.896], [-0.073, 4.848, 11.896], [-2.432, 3.291, 13.586], [4.337, 3.291, 13.586], [-0.001, 8.999, 13.969], [-0.001, 4.212, 13.969], [2.042, 2.092, 14.09], [2.042, 6.878, 14.09], [-2.42, 5.649, 14.792], [4.349, 5.649, 14.792], [-4.747, 4.471, 15.677], [2.022, 4.471, 15.677], [-0.15, 6.844, 15.72], [-0.15, 2.057, 15.72], [4.322, 3.274, 16.374], [-2.447, 3.274, 16.374], [2.101, 6.873, 17.079], [2.101, 2.087, 17.079], [-0.22, 4.446, 17.064], [-0.22, 9.232, 17.064], [4.325, 5.664, 17.799], [-2.444, 5.664, 17.799], [-0.174, 6.881, 18.494], [-0.174, 2.095, 18.494], [2.056, 4.442, 18.487], [-4.713, 4.442, 18.487], [-2.442, 3.27, 19.197], [4.327, 3.27, 19.197], [2.057, 6.861, 19.956], [2.057, 2.075, 19.956], [-0.174, 9.253, 19.949], [-0.174, 4.467, 19.949], [4.327, 5.665, 20.704], [-2.442, 5.665, 20.704], [-4.705, 4.49, 21.403], [2.064, 4.49, 21.403], [-0.177, 6.835, 21.414], [-0.177, 2.049, 21.414], [-2.445, 3.27, 22.104], [4.324, 3.27, 22.104], [-0.212, 9.264, 22.817], [-0.212, 4.478, 22.817], [2.099, 6.838, 22.835], [2.099, 2.052, 22.835]]}, "structure_relaxed_in_r2scan": {"lattice_angstrom": [[6.769, 4.786, 0.0], [-6.769, 4.786, 0.0], [0.081, 0.042, 38.174]], "species": ["Ge", "Ge", "Ta", "Ta", "Ta", "Ta", "Ge", "Ge", "Ge", "Ge", "Ge", "Ge", "Ta", "Ta", "B", "B", "B", "B", "As", "As", "As", "As", "As", "As", "B", "B", "As", "As", "B", "B", "B", "B", "As", "As", "B", "B", "As", "As", "B", "As", "B", "As", "B", "As", "B", "As", "B", "As", "B", "As", "B", "As", "B", "As", "B", "As", "B", "As", "B", "As", "B", "As", "B", "As", "B", "As", "B", "As", "B", "As", "B", "As", "B", "As", "B", "As", "B", "As", "B", "As", "B", "As", "B", "As", "B", "As", "B", "As", "B", "As", "B", "As", "B", "As", "B", "B", "As", "As", "B", "B", "As", "As", "As", "As", "B", "B", "As", "As", "B", "B", "B", "B", "As", "As", "B", "B", "As", "As", "As", "As", "As", "As", "B", "B", "B", "B", "Ta", "Ta", "Ge", "Ge", "Ge", "Ge", "Ge", "Ge", "Ta", "Ta", "Ta", "Ta", "Ge", "Ge", "Ge", "Ge", "Ge", "Ge", "Ta", "Ta", "Ge", "Ge", "Ge", "Ge", "Ge", "Ge", "Ta", "Ta", "Ta", "Ta", "Ge", "Ge", "Ge", "Ge", "Ge", "Ge", "Ta", "Ta", "Ge", "Ge", "Ge", "Ge"], "cartesian_positions_angstrom": [[-2.553, 5.576, -14.699], [4.216, 5.576, -14.699], [1.939, 4.372, -13.972], [-4.83, 4.372, -13.972], [-0.275, 6.764, -13.938], [-0.275, 1.977, -13.938], [4.191, 3.166, -13.091], [-2.578, 3.166, -13.091], [-0.248, 4.465, -12.415], [-0.248, 9.252, -12.415], [1.809, 6.506, -12.23], [1.809, 1.72, -12.23], [-2.527, 5.604, -11.907], [4.242, 5.604, -11.907], [1.732, 7.264, -10.215], [1.732, 2.478, -10.215], [-1.78, 7.08, -10.182], [-1.78, 2.293, -10.182], [-3.345, 3.705, -10.124], [3.424, 3.705, -10.124], [-0.078, 3.508, -10.124], [-0.078, 8.295, -10.124], [1.691, 5.999, -8.514], [-5.078, 5.999, -8.514], [-0.023, 4.803, -8.485], [6.746, 4.803, -8.485], [5.055, 5.985, -8.432], [-1.714, 5.985, -8.432], [3.374, 4.806, -8.392], [-3.395, 4.806, -8.392], [1.677, 7.185, -6.787], [1.677, 2.398, -6.787], [-0.005, 3.6, -6.776], [-0.005, 8.386, -6.776], [-1.697, 2.409, -6.756], [-1.697, 7.196, -6.756], [3.367, 3.593, -6.744], [-3.402, 3.593, -6.744], [-3.393, 4.789, -5.064], [1.684, 5.985, -5.085], [-0.004, 0.007, -5.077], [-1.697, 5.987, -5.073], [-0.004, 4.793, -5.077], [-1.697, 1.2, -5.073], [3.376, 4.789, -5.064], [-5.084, 5.985, -5.085], [-1.692, 7.18, -3.384], [-3.384, 3.59, -3.384], [1.692, 2.393, -3.384], [0.0, 8.376, -3.384], [1.692, 7.18, -3.384], [0.0, 3.59, -3.384], [-1.692, 2.393, -3.384], [3.384, 3.59, -3.384], [-6.769, 4.786, -1.692], [-1.692, 5.983, -1.692], [3.384, 4.786, -1.692], [-5.077, 5.983, -1.692], [-3.384, 4.786, -1.692], [1.692, 5.983, -1.692], [0.0, 4.786, -1.692], [-1.692, 1.197, -1.692], [1.692, 2.393, 0.0], [0.0, 8.376, 0.0], [-1.692, 2.393, 0.0], [3.384, 3.59, 0.0], [-1.692, 7.18, 0.0], [-3.384, 3.59, 0.0], [1.692, 7.18, 0.0], [0.0, 3.59, 0.0], [3.384, 4.786, 1.692], [-5.077, 5.983, 1.692], [0.0, 4.786, 1.692], [-1.692, 1.197, 1.692], [-6.769, 4.786, 1.692], [-1.692, 5.983, 1.692], [-3.384, 4.786, 1.692], [1.692, 5.983, 1.692], [-1.692, 2.393, 3.384], [3.384, 3.59, 3.384], [1.692, 7.18, 3.384], [0.0, 3.59, 3.384], [1.692, 2.393, 3.384], [0.0, 8.376, 3.384], [-1.692, 7.18, 3.384], [-3.384, 3.59, 3.384], [0.009, 4.793, 5.08], [-1.683, 1.202, 5.07], [-3.377, 4.792, 5.073], [1.7, 5.988, 5.08], [3.392, 4.792, 5.073], [-5.069, 5.988, 5.08], [0.009, 0.007, 5.08], [-1.683, 5.989, 5.07], [-1.675, 2.402, 6.754], [-1.675, 7.188, 6.754], [3.398, 3.601, 6.764], [-3.371, 3.601, 6.764], [1.706, 7.194, 6.771], [1.706, 2.408, 6.771], [0.016, 8.385, 6.778], [0.016, 3.599, 6.778], [5.105, 5.994, 8.436], [-1.664, 5.994, 8.436], [-3.369, 4.811, 8.447], [3.4, 4.811, 8.447], [1.708, 1.215, 8.468], [1.708, 6.001, 8.468], [0.025, 4.8, 8.481], [0.026, 0.013, 8.482], [-1.67, 7.21, 10.083], [-1.67, 2.424, 10.083], [-3.351, 3.603, 10.125], [3.418, 3.603, 10.125], [1.727, 7.208, 10.178], [1.727, 2.421, 10.178], [0.013, 8.404, 10.21], [0.013, 3.617, 10.21], [-1.719, 1.328, 11.82], [-1.719, 6.114, 11.819], [-4.985, 5.917, 11.818], [1.784, 5.917, 11.817], [-3.284, 4.701, 11.875], [3.485, 4.701, 11.875], [-0.026, 0.101, 11.912], [-0.026, 4.887, 11.912], [-2.517, 3.24, 13.603], [4.252, 3.24, 13.603], [-0.088, 8.93, 13.934], [-0.088, 4.144, 13.934], [1.971, 2.103, 14.104], [1.971, 6.89, 14.103], [-2.461, 5.592, 14.79], [4.308, 5.592, 14.789], [-4.765, 4.404, 15.632], [2.004, 4.404, 15.632], [-0.207, 6.799, 15.672], [-0.207, 2.012, 15.672], [4.285, 3.219, 16.395], [-2.484, 3.219, 16.395], [2.053, 6.832, 17.057], [2.053, 2.045, 17.057], [-0.244, 4.385, 17.027], [-0.244, 9.171, 17.027], [4.292, 5.613, 17.778], [-2.477, 5.613, 17.778], [-0.202, 6.823, 18.473], [-0.202, 2.036, 18.473], [2.01, 4.405, 18.463], [-4.759, 4.405, 18.463], [-2.478, 3.224, 19.202], [4.291, 3.224, 19.202], [2.019, 6.813, 19.942], [2.019, 2.027, 19.942], [-0.201, 9.206, 19.93], [-0.201, 4.42, 19.93], [4.297, 5.619, 20.669], [-2.472, 5.619, 20.669], [-4.748, 4.433, 21.4], [2.021, 4.433, 21.4], [-0.192, 6.801, 21.408], [-0.192, 2.015, 21.408], [-2.475, 3.224, 22.094], [4.294, 3.224, 22.094], [-0.237, 9.232, 22.813], [-0.237, 4.445, 22.813], [2.059, 6.786, 22.848], [2.059, 1.999, 22.848]]}}], "notes_on_the_results": {"notes": ["at hole barriers under 0.23 eV the Fermi level is inside r²SCAN's own valence band, whose holes may hold the barrier up", "the search could add or remove atoms at the chemical potentials given, as if from a reservoir, and the interface energy includes what that gained; had the two crystals been their only source, with pure elements left over, the same cells would give 1.54 J/m², or less if those elements reacted in turn"]}, "run_times": ["structure search with the learned potential PET-MAD (168 atoms): 1,076 s on 16 vCPUs (AMD EPYC).", "r²SCAN relaxation in our DFT code (168 atoms): 310 s on 16 vCPUs (Intel Xeon).", "r²SCAN single point in our DFT code (168 atoms): 1,190 s on 16 vCPUs (Intel Xeon)."]}